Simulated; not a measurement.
{"material": "amorphous SiO₂/largely crystalline HfO₂ with an oxide layer of 75% Cs and 25% Pb", "family": "dipole layers between amorphous silica and largely crystalline hafnia", "design": {"dopant": "Cs", "codopant": "Pb", "share": 25}, "added_cations_1e14_per_cm2": {"Cs": 5.44, "Pb": 1.81}, "method": "Learned potentials made this structure. NEP89 quenched the two films, and PET-MAD relaxed them, and then, with every mass set to 25 u, melted the middle of the stack at 5000 K, held it at 3200 K for 4.5 ps, cooled it to 1400 K in 9 ps and then to 100 K, and relaxed it. r²SCAN at 500 eV (PAW, Γ point, dipole correction) then relaxed it for up to 12 steps, towards 0.12 eV/Å. Atoms tagged 0 stayed where the potentials put them, and those tagged 2 moved as one body. The undoped stacks' and crystalline oxides' values were calculated beforehand in the DFT code, with the same PAW files. A threshold shift is the vacuum step of a blank, which is the same stack with a layer of HfO₂, less this stack's.", "check_against_measurements": "This method missed its check: for six elements, differences between mean shifts were 0.32 V off, where 0.25 was allowed and predicting no change gives 0.44. That supports a large change's direction, and not its size. The other quantities are unchecked. No measured shift was compared for Cs. No measured shift was compared for Pb.", "limits": "There is no silicon channel, gate metal or fixed charge, and the layer was put at the interface by hand. The potentials have no explicit long-range electrostatics. PET-MAD's energies favour large dipoles more than r²SCAN's do, so it probably exaggerates differences between layers. The slab's free faces can set its gap. The melt's height is fixed by an assumed volume for each oxide, which the added thickness mostly repeats.", "note": "This is one small glass. Its step scatters from glass to glass by 0.6 to 1.2 V, depending on the layer, so only the mean of many is a prediction. A state's shares are as the DFT code divides it among the atoms, and another division would give other shares.", "zero_of_the_shifts": "The blank only adds HfO₂ to HfO₂, which should shift nothing, yet its vacuum step lies 0.26 ± 0.05 V from that of the stack with no layer, for an unknown cause. So the zero of these shifts is unsure by about that much, and those from the blank were mostly more negative than the measured ones.", "threshold_shift_of_all_cells_V": {"mean": -2.036, "standard_error": 0.105, "cells": 127, "mean_from_the_stack_with_no_layer": -1.767}, "r2SCAN": {"vacuum_step_hafnia_less_silica_eV": 0.983, "slab_gap_eV": 2.651, "highest_filled_state_shares": {"Si": 0.0, "O": 0.91, "Hf": 0.05, "Cs": 0.03, "Pb": 0.0}, "lowest_empty_state_shares": {"Si": 0.05, "O": 0.47, "Hf": 0.0, "Cs": 0.04, "Pb": 0.44}, "threshold_shift_V": -2.379, "largest_force_left_eV_per_angstrom": 0.099, "dopants": {"Cs": {"effective_coordination_number": 3.58, "oxygen_bond_angstrom": 2.937, "share_of_its_oxygens_on_Si": 0.35, "share_of_its_oxygens_on_Hf": 0.65}, "Pb": {"effective_coordination_number": 3.3, "oxygen_bond_angstrom": 2.306, "share_of_its_oxygens_on_Si": 0.57, "share_of_its_oxygens_on_Hf": 0.43}}, "Si_O_Si_bridges": 46, "oxygens_on_one_Si": 4, "O_O_bonds": 0}, "structure_from_the_learned_potentials": {"cell_angstrom": [10.5, 10.5, 30.0], "elements": "Si O O Si O O O O O O O O O O Si O O O O Si O Si O Si O O O Si O O Si O Si Si O O O O O Si O O Si Si Si Si Si O O O O O O Si Si O O O Si Si Si Si O O O O O O Si Si O O O O Hf O O Hf Hf O O Hf O O O O O Hf Hf O O Hf Hf O O Hf O O O O O Hf O O O Hf Hf Hf O O Hf O O O Hf O O O O O O O O Hf O Hf Hf Hf Hf O O O O O O O O Hf Hf Hf Hf O O O Cs Pb Cs O O Cs O Cs O Cs Pb Cs O", "tags": "1001111100110100100000001010110110011001000101000001100100111100111110012212212222211111122211212111212122211212122211221122112121112212122211111111111111111", "positions_angstrom": [[5.916, 5.596, 9.713], [6.033, 1.217, 6.183], [3.886, 8.082, 8.499], [6.24, 4.372, 12.252], [0.835, 1.5, 11.643], [1.024, 6.539, 11.728], [10.225, 0.229, 9.693], [9.012, 3.421, 9.365], [4.447, 2.524, 7.91], [1.002, 2.716, 5.146], [3.166, 2.235, 12.568], [7.441, 3.409, 11.614], [8.086, 0.843, 7.869], [1.408, 7.9, 9.571], [3.244, 1.565, 8.439], [6.092, 9.52, 7.715], [1.642, 3.999, 11.298], [9.304, 9.105, 7.918], [6.905, 5.936, 5.912], [1.547, 9.244, 5.75], [5.449, 5.414, 8.162], [9.769, 4.477, 8.379], [0.288, 3.91, 7.278], [2.596, 6.413, 5.873], [7.923, 8.235, 12.176], [10.462, 9.365, 5.471], [7.827, 9.925, 10.124], [6.982, 0.121, 6.885], [5.549, 3.471, 13.335], [7.518, 5.426, 9.969], [2.14, 1.703, 5.761], [5.269, 4.628, 10.891], [4.804, 8.107, 11.197], [4.805, 9.402, 8.686], [7.857, 9.764, 5.817], [9.605, 4.764, 11.618], [3.229, 7.842, 11.481], [8.753, 5.523, 7.688], [1.642, 5.239, 5.275], [2.146, 2.42, 11.377], [5.622, 3.816, 6.01], [9.032, 7.354, 5.854], [8.516, 5.862, 6.124], [7.849, 9.835, 11.778], [4.952, 2.414, 6.359], [0.124, 0.124, 11.266], [9.152, 8.893, 6.282], [4.192, 6.049, 5.853], [2.104, 0.169, 5.209], [2.278, 7.878, 5.168], [9.487, 4.816, 5.264], [2.796, 1.974, 9.931], [1.034, 9.308, 11.694], [5.515, 5.344, 6.526], [2.284, 7.912, 8.25], [5.011, 9.492, 10.331], [2.138, 6.531, 7.428], [2.01, 1.713, 7.397], [8.856, 10.304, 8.915], [1.662, 7.925, 11.14], [0.546, 5.15, 10.982], [8.411, 4.242, 10.646], [3.814, 0.082, 8.277], [1.738, 9.137, 7.353], [0.258, 5.318, 9.407], [9.318, 10.461, 12.199], [5.54, 7.071, 10.212], [6.731, 0.114, 12.584], [6.882, 7.394, 13.143], [0.465, 4.179, 5.688], [3.65, 2.209, 5.411], [6.839, 5.791, 12.738], [7.348, 10.088, 24.788], [2.1, 3.077, 24.805], [7.585, 8.344, 20.694], [2.1, 10.082, 24.793], [4.544, 6.574, 24.854], [2.193, 8.376, 20.784], [5.972, 3.078, 23.313], [9.788, 3.081, 24.851], [7.348, 3.085, 24.781], [0.727, 10.083, 23.321], [9.789, 6.584, 24.845], [8.977, 5.016, 19.106], [0.989, 8.242, 19.203], [8.763, 3.088, 20.8], [4.834, 9.847, 17.4], [4.963, 3.074, 19.7], [7.676, 4.808, 20.72], [2.1, 6.584, 24.803], [4.544, 3.072, 24.849], [0.73, 3.084, 23.33], [2.332, 4.804, 20.657], [8.986, 1.29, 19.05], [10.113, 4.832, 23.036], [5.058, 10.323, 19.3], [2.136, 8.33, 22.841], [1.006, 10.122, 21.182], [6.229, 10.152, 21.149], [6.26, 3.091, 21.241], [7.384, 8.332, 22.836], [10.145, 6.585, 19.657], [10.111, 8.334, 23.03], [1.005, 6.555, 21.242], [2.139, 4.835, 22.848], [8.642, 8.333, 24.418], [3.392, 1.325, 24.426], [7.727, 1.297, 20.679], [3.796, 4.664, 19.139], [7.386, 4.84, 22.832], [2.296, 1.365, 20.678], [4.543, 10.075, 24.852], [6.221, 6.481, 21.111], [9.789, 10.083, 24.844], [8.639, 1.332, 24.415], [7.383, 1.333, 22.83], [1.014, 1.345, 19.162], [6.039, 8.354, 19.321], [10.112, 1.336, 23.031], [4.856, 1.326, 23.03], [3.763, 1.512, 19.13], [3.448, 9.897, 20.44], [4.862, 4.829, 23.038], [3.392, 8.324, 24.427], [6.326, 4.654, 19.164], [5.108, 6.329, 19.289], [8.64, 4.832, 24.418], [10.203, 10.096, 19.1], [5.974, 10.078, 23.319], [1.04, 3.106, 21.11], [10.357, 10.01, 17.196], [8.9, 8.14, 19.054], [2.136, 1.337, 22.842], [4.86, 8.326, 23.036], [10.05, 3.144, 17.236], [7.349, 6.584, 24.797], [8.769, 6.599, 21.118], [0.73, 6.583, 23.326], [5.978, 6.579, 23.324], [3.395, 4.826, 24.432], [10.172, 3.116, 19.126], [3.429, 6.831, 20.335], [3.524, 3.084, 21.102], [0.991, 4.941, 19.193], [2.073, 1.688, 16.564], [6.522, 8.417, 16.958], [8.076, 1.265, 16.38], [7.231, 7.527, 14.664], [6.311, 1.46, 19.173], [3.221, 5.058, 13.72], [5.4, 7.981, 12.685], [9.912, 8.743, 14.704], [8.746, 10.01, 20.793], [2.584, 8.076, 16.848], [5.293, 1.628, 11.73], [7.814, 4.979, 16.402], [5.168, 6.735, 17.347]]}, "structure_after_r2SCAN": {"cell_angstrom": [10.5, 10.5, 30.0], "elements": "Si O O Si O O O O O O O O O O Si O O O O Si O Si O Si O O O Si O O Si O Si Si O O O O O Si O O Si Si Si Si Si O O O O O O Si Si O O O Si Si Si Si O O O O O O Si Si O O O O Hf O O Hf Hf O O Hf O O O O O Hf Hf O O Hf Hf O O Hf O O O O O Hf O O O Hf Hf Hf O O Hf O O O Hf O O O O O O O O Hf O Hf Hf Hf Hf O O O O O O O O Hf Hf Hf Hf O O O Cs Pb Cs O O Cs O Cs O Cs Pb Cs O", "tags": "1001111100110100100000001010110110011001000101000001100100111100111110012212212222211111122211212111212122211212122211221122112121112212122211111111111111111", "positions_angstrom": [[5.897, 5.557, 9.724], [6.033, 1.217, 6.183], [3.886, 8.082, 8.499], [6.185, 4.317, 12.217], [0.781, 1.511, 11.64], [0.979, 6.536, 11.709], [10.204, 0.241, 9.693], [9.003, 3.412, 9.343], [4.447, 2.524, 7.91], [1.002, 2.716, 5.146], [3.138, 2.153, 12.545], [7.406, 3.358, 11.589], [8.086, 0.843, 7.869], [1.397, 7.887, 9.558], [3.244, 1.565, 8.439], [6.092, 9.52, 7.715], [1.64, 3.989, 11.314], [9.304, 9.105, 7.918], [6.905, 5.936, 5.912], [1.547, 9.244, 5.75], [5.449, 5.414, 8.162], [9.769, 4.477, 8.379], [0.288, 3.91, 7.278], [2.596, 6.413, 5.873], [7.867, 8.172, 12.099], [10.462, 9.365, 5.471], [7.81, 9.901, 10.101], [6.982, 0.121, 6.885], [5.492, 3.407, 13.29], [7.498, 5.387, 9.958], [2.14, 1.703, 5.761], [5.238, 4.538, 10.833], [4.778, 8.076, 11.2], [4.805, 9.402, 8.686], [7.857, 9.764, 5.817], [9.586, 4.712, 11.607], [3.197, 7.857, 11.464], [8.753, 5.523, 7.688], [1.642, 5.239, 5.275], [2.116, 2.404, 11.376], [5.622, 3.816, 6.01], [9.032, 7.354, 5.854], [8.516, 5.862, 6.124], [7.818, 9.778, 11.76], [4.952, 2.414, 6.359], [0.087, 0.121, 11.274], [9.152, 8.893, 6.282], [4.192, 6.049, 5.853], [2.104, 0.169, 5.209], [2.278, 7.878, 5.168], [9.487, 4.816, 5.264], [2.758, 1.967, 9.915], [1.021, 9.318, 11.657], [5.515, 5.344, 6.526], [2.284, 7.912, 8.25], [5.015, 9.457, 10.323], [2.138, 6.531, 7.428], [2.01, 1.713, 7.397], [8.847, 10.298, 8.922], [1.632, 7.918, 11.136], [0.53, 5.127, 10.996], [8.384, 4.202, 10.642], [3.814, 0.082, 8.277], [1.738, 9.137, 7.353], [0.255, 5.299, 9.412], [9.278, 10.415, 12.186], [5.484, 7.018, 10.22], [6.69, 0.048, 12.551], [6.851, 7.338, 13.111], [0.465, 4.179, 5.688], [3.65, 2.209, 5.411], [6.775, 5.742, 12.67], [7.282, 10.378, 24.691], [2.034, 3.367, 24.708], [7.502, 8.628, 20.597], [2.034, 10.372, 24.696], [4.477, 6.864, 24.758], [2.108, 8.662, 20.7], [5.906, 3.368, 23.217], [9.721, 3.371, 24.754], [7.281, 3.375, 24.685], [0.661, 10.373, 23.225], [9.723, 6.875, 24.748], [8.895, 5.296, 19.019], [0.905, 8.527, 19.109], [8.683, 3.375, 20.699], [4.631, 10.101, 17.335], [4.865, 3.36, 19.621], [7.593, 5.093, 20.631], [2.033, 6.875, 24.707], [4.477, 3.362, 24.752], [0.663, 3.374, 23.234], [2.245, 5.102, 20.561], [8.897, 1.579, 18.956], [10.046, 5.122, 22.939], [4.95, 10.614, 19.23], [2.07, 8.62, 22.745], [0.911, 10.408, 21.062], [6.144, 10.433, 21.028], [6.189, 3.372, 21.135], [7.318, 8.622, 22.74], [10.058, 6.874, 19.574], [10.044, 8.624, 22.933], [0.93, 6.846, 21.141], [2.073, 5.125, 22.752], [8.576, 8.623, 24.322], [3.326, 1.615, 24.33], [7.628, 1.595, 20.58], [3.706, 4.956, 19.052], [7.32, 5.13, 22.736], [2.215, 1.652, 20.59], [4.476, 10.365, 24.755], [6.139, 6.784, 20.996], [9.723, 10.373, 24.748], [8.573, 1.622, 24.319], [7.316, 1.623, 22.733], [0.928, 1.62, 19.076], [5.966, 8.64, 19.185], [10.045, 1.626, 22.935], [4.79, 1.616, 22.933], [3.664, 1.798, 19.044], [3.36, 10.189, 20.37], [4.795, 5.119, 22.942], [3.325, 8.614, 24.33], [6.234, 4.942, 19.069], [5.013, 6.612, 19.211], [8.573, 5.122, 24.322], [10.115, 10.381, 19.071], [5.907, 10.368, 23.222], [0.955, 3.403, 20.979], [10.289, 10.292, 17.141], [8.805, 8.424, 18.952], [2.07, 1.627, 22.745], [4.793, 8.616, 22.94], [10.044, 3.432, 17.151], [7.283, 6.874, 24.701], [8.688, 6.891, 21.026], [0.664, 6.873, 23.23], [5.912, 6.869, 23.227], [3.328, 5.116, 24.335], [10.108, 3.403, 19.061], [3.347, 7.134, 20.231], [3.441, 3.375, 21.02], [0.915, 5.247, 19.09], [1.894, 1.733, 16.494], [6.314, 8.722, 16.879], [8.076, 1.561, 16.296], [7.234, 7.458, 14.613], [6.213, 1.742, 19.059], [3.154, 4.734, 14.195], [5.366, 7.946, 12.683], [9.724, 8.77, 14.93], [8.661, 10.299, 20.7], [2.468, 8.28, 16.771], [5.256, 1.574, 11.737], [7.646, 5.185, 16.452], [5.034, 6.998, 17.245]]}, "run_times": ["melt and quench of 2 cells with the learned potential PET-MAD, 64 runs (157 atoms): 2,016 to 4,639 s each on 4 vCPUs (AMD EPYC, Intel Xeon).", "r²SCAN relaxation, 127 runs (157 atoms): 111 to 1,214 s each on 16 vCPUs (AMD EPYC, Intel Xeon).", "HSE06 single point, 4 runs (157 atoms): 427 to 659 s each on 16 vCPUs (AMD EPYC)."]}